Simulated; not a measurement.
{"formula": "Au5GeBi2", "space_group": "Cm", "property": "orbital make-up of the electronic states", "method": {"name": "r²SCAN, with Löwdin's projections of the states", "program": "our DFT code", "known_error": "In our tests on 61 crystals, our DFT code and VASP agreed within 0.05 eV on a centre and 1 point on a share nine times in ten, but another choice of orbitals often changes a share by 10 to 60% of itself, and typically moves a centre by 0.1 eV, or by 0.3 for an early metal's d and 0.7 for a metal's p."}, "notes": ["Our DFT code projects the states on free atoms' orbitals, made orthogonal by Löwdin's method, and our own script averages over energy, so counts and shares are approximate.", "A shell's centre is the mean energy of the middle 80% of its filled states, over all its element's atoms, and its marks are the means around their 10% and 90% points. Its count includes its share of the bonds, so a formally empty shell has one too.", "Energies are from the Fermi level, and states are counted down to −12 eV, or −17 for Ge 4s, Ge 4p, Bi 6s and Bi 6p. A shell may have gaps between its marks, so its centre is a mean and needn't be a level. Weight in a distant band can pull a mark far out, and the centre too.", "Densities of states are of both spins, and are converged to about 5%, except beside narrow peaks and in dips. Those at the Fermi level are averaged over about 0.1 eV, so beside a steep edge they take in its tail.", "The rest of the states lies in shells that aren't named, such as most elements' outer s, or in no orbital, as between the atoms. Most metals' empty p shells aren't projected on, so their neighbours' counts and shares take in part of that weight.", "These states are calculated without spin–orbit coupling, which would split Au 5d and Bi 6p."], "values": {"filled_shells": {"Au 5d": {"electrons_per_atom": 9.7, "centre_eV": -4.65, "lower_mark_eV": -6.1, "upper_mark_eV": -3.0}, "Ge 4s": {"electrons_per_atom": 1.7, "centre_eV": -8.61, "lower_mark_eV": -10.5, "upper_mark_eV": -1.8}, "Ge 4p": {"electrons_per_atom": 2.8, "centre_eV": -4.05, "lower_mark_eV": -7.1, "upper_mark_eV": -0.6}, "Bi 6s": {"electrons_per_atom": 2.0, "centre_eV": -11.03, "lower_mark_eV": -12.6, "upper_mark_eV": -4.1}, "Bi 6p": {"electrons_per_atom": 3.1, "centre_eV": -3.51, "lower_mark_eV": -6.9, "upper_mark_eV": -0.6}}, "states_at_the_fermi_level_per_eV_per_atom": 0.31, "mean_states_per_eV_per_atom_in_ranges_from_the_fermi_level": {"−1.5 to 0 eV": 0.38, "−0.3 to 0 eV": 0.33, "0 to 0.3 eV": 0.34, "0 to 1.5 eV": 0.34}, "shares_at_the_fermi_level_percent": {"Bi 6p": 36, "Ge 4p": 17, "Au 5d": 17, "Ge 4s": 3, "Bi 6s": 2, "the rest": 25}, "states_at_the_fermi_level_per_eV_per_atom_of_its_element": {"Au 5d": 0.084, "Ge 4s": 0.067, "Ge 4p": 0.43, "Bi 6s": 0.029, "Bi 6p": 0.46}}, "structure": {"cell": {"a": 6.808, "b": 8.974, "c": 5.944, "beta": 109.95}, "sites": [["Au", "2a", 0, 0, 0], ["Au", "2a", 0.2116, 0, 0.5971], ["Au", "2a", 0.4469, 0, 0.2681], ["Au", "4b", 0.2477, 0.239, 0.9449], ["Ge", "2a", 0.586, 0, 0.9132], ["Bi", "4b", 0.3228, 0.3029, 0.4603]], "relaxed_in": "r²SCAN", "starting_structure": "a calculated one from the Alexandria database"}, "ground_state": {"method": "r²SCAN", "program": "our DFT code", "energy_above_hull_meV_per_atom": 64, "magnetic_order": "none"}, "notes_on_the_results": {"notes": ["Within 1.5 eV of the Fermi level the density of states, per eV and atom and averaged over about 0.1 eV, is highest (0.49) at −1.30 eV. Within 1.5 eV of the Fermi level it is lowest (0.31) at −0.45 eV."]}, "run_times": {"this_property": ["Our DFT code, r²SCAN single point with density of states (8 atoms, 7×7×7 k-mesh, 2,028-point k-mesh for the density of states): 76 s on 16 vCPUs (AMD EPYC)."]}}